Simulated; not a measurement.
{"material": "Pd₂Al with Ga on 4 of 8 Al sites", "family": "alloyed compounds of solder joints and wire bonds", "design": {"compound": "Pd2Al", "pad_additive": "none", "pad_percent": 30, "solder_additive": "Ga", "solder_percent": 50}, "formula": "Pd4AlGa", "started_from": "a structure of the plain compound from a list of calculated crystals, which a learned potential may have relaxed", "space_group_of_that_start": "Pnma", "method": "r²SCAN, at 0 K, with the cell and atoms relaxed and without spin–orbit coupling", "check_against_measurements": {"summary": "For plain compounds the change of volume passed its check against diffraction, where differences between two missed by 1.6 percentage points (root mean square, 106 crystals), or 2.1 for those of Fe and Co (19). So did an additive's effect on it in alloys without Fe or Co, missing by 0.8 in 10 series. The heat was compared with calorimetry on 52 crystals, and on 11 additions, whose effects it missed by 3.7 kJ for each mole of atoms, against a bar of 2.5, and the energy above rivals is unchecked.", "properties": {"change of volume": {"bar": "missed, with an error in an additive's effect of 1.01 percentage points in alloys with Fe or Co, the only ones that missed, against a bar of 1 and 1.7 for predicting no change", "least_change_taken_as_resolved": "2.2 percentage points"}, "heat of reaction": {"bar": "missed, with an error in a change of 11 kJ for each mole of atoms, against a bar of 8 and 27 for predicting no change", "least_change_taken_as_resolved": "11.1 kJ/mol of atoms"}}}, "warnings": "The compound is in the lowest of the ordered structures that were tried, which isn't always the one that is known, and it may form only when hot or under pressure. Most measured compounds of Cu, Ni, Fe and Co give out more heat than is calculated, so a positive heat needn't mean that one doesn't form. The rivals are the elements and a list of binary compounds, calculated in the same way, with no solid solutions or ternary compounds. Phonons aren't tested.", "volume_change_on_forming_from_the_solid_elements_percent": -8.45, "heat_of_formation_kJ_per_mole_of_atoms": -71.94, "energy_above_its_rivals_kJ_per_mole_of_atoms": 0.06, "rivals_lowest_mixture_by_shares_of_the_atoms": {"Pd2Al": 0.5, "Pd2Ga": 0.5}, "largest_move_of_an_atom_on_relaxing_angstrom": 0.02, "largest_strain_of_the_cells_shape_percent": 0.9, "passes_the_test_of_stability": true, "test_of_stability": "On relaxing, no atom moves by over 0.6 Å and the cell's shape strains by at most 12%. The crystal also lies at most 5 kJ for each mole of atoms above its rivals, or, if the compound without additives already lies above its own rivals, at most 5 kJ more than that.", "volume_cubic_angstrom_per_atom": 14.465, "density_g_per_cm3": 9.995, "structure_before_relaxing": {"cell_angstrom": [[5.4374, 0.0, 0.0], [0.0, 4.081, 0.0], [0.0, 0.0, 7.8234]], "symbols": ["Al", "Al", "Ga", "Ga", "Pd", "Pd", "Pd", "Pd", "Pd", "Pd", "Pd", "Pd"], "fractional_positions": [[0.30032, 0.25, 0.3923], [0.69968, 0.75, 0.6077], [0.80031, 0.25, 0.1077], [0.19969, 0.75, 0.8923], [0.95972, 0.25, 0.78999], [0.04028, 0.75, 0.21001], [0.45972, 0.25, 0.71001], [0.54028, 0.75, 0.28999], [0.83353, 0.25, 0.43451], [0.16647, 0.75, 0.56549], [0.33353, 0.25, 0.06549], [0.66647, 0.75, 0.93451]]}, "structure_after_relaxing": {"cell_angstrom": [[5.4773, 0.0, -0.0267], [-0.0, 4.066, -0.0], [-0.0386, -0.0, 7.794]], "symbols": ["Al", "Al", "Ga", "Ga", "Pd", "Pd", "Pd", "Pd", "Pd", "Pd", "Pd", "Pd"], "fractional_positions": [[0.2994, 0.25, 0.39434], [0.7006, 0.75, 0.60566], [0.79886, 0.25, 0.10714], [0.20114, 0.75, 0.89286], [0.95736, 0.25, 0.78993], [0.04264, 0.75, 0.21007], [0.45988, 0.25, 0.70826], [0.54012, 0.75, 0.29174], [0.83502, 0.25, 0.43458], [0.16498, 0.75, 0.56542], [0.33609, 0.25, 0.06792], [0.66391, 0.75, 0.93208]]}, "additives_sites": "One ordered arrangement, the lowest that the learned potential PET-MAD found on relaxing candidates. It also gave the starting volume.", "unused_percentage": "Where the design's additive is \"none\", nothing is added, and the percentage beside it has no effect.", "run_times": ["search of arrangements with the learned potential PET-MAD (24 atoms): 85 s on 16 vCPUs (AMD EPYC).", "r²SCAN relaxation of the cell, 2 runs (12 atoms): 52 to 113 s each on 16 vCPUs (AMD EPYC, Intel Xeon).", "r²SCAN bands in the DFT code (12 atoms): 60 s on 16 vCPUs (Intel Xeon)."]}